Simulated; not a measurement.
{"property": "capture of carriers at a defect's level", "host": "3C-SiC", "formula": "SiC", "space_group": "F-43m", "defect": "a vacancy of C", "symbol": "v_C", "level": "(+1/0)", "series": ["Capture at the levels of v_C in 3C-SiC", "Capture at the (+1/0) level of v_C in 3C-SiC, alone and with a neighbouring defect", "Capture at the (+1/0) level of defects on a site of C in 3C-SiC", "Capture at the (+1/0) level of a vacancy on a group-IV site, in several hosts"], "method": "Every value is calculated by DFT, and not measured, in our plane-wave PAW DFT code. Each is under its method's name: the screened hybrid HSE06; DD-r²SCAN, which is r²SCAN with a share of 1/ε∞ = 0.153 of unscreened exact exchange; the middle-range hybrid HISS; or plain r²SCAN, whose gap is too narrow. The cell has 216 sites, on r²SCAN's lattice, with a shifted 2×2×2 k-mesh and smooth cutoffs centred on 390 eV (HSE06, DD-r²SCAN, HISS and r²SCAN). Each charge's start came from a search of many sites, shapes and spins in r²SCAN and HSE06, on an earlier build. HSE06 relaxed those starts. To find two states that a downhill path joins, one charge's structure is then given the other charge and relaxed. Each method relaxed both states at those spins, and followed each along the line through the minima, with closed shells kept unpolarised. Lower electronic states were searched for at both minima's structures, and not at the other points. The points take a looser SCF tolerance than the default, which moved a test's energy by under 0.2 meV. Where the carrier leaves its orbital on the defect, the difference of the two curves is extended as a straight line. Levels have Kumagai and Oba's correction (Phys. Rev. B 89, 195205), and count from that method's own band edges. The ions beyond the cell are added, as a second vibration that a point charge displaces, to the relaxation energies, Huang–Rhys factors, light, barriers and cross-sections. Cross-sections follow Alkauskas, Yan and Van de Walle (Phys. Rev. B 90, 075202), on each method's anharmonic curves. All take HSE06's electron–phonon coupling with the bands within 26 meV of the edge, uncorrected for the cell's charge, and a point charge's Sommerfeld factor at HSE06's harmonic mean mass. That analysis is by our own code. There is no spin–orbit coupling, dispersion term, vibrational entropy or narrowing of the gap by vibrations.", "lab_check": {"result": "This kind missed most of the marks that were set before it was compared with measurements. Only its levels passed. The figures are HSE06's, mostly for Si, Ge and GaN, and no gate oxide or silicon nitride was checked.", "levels": "Passed in HSE06 and DD-r²SCAN, and missed in the other two. 55 of 57 were found, and missed by 0.13 eV on average (10% of the gap), and by up to 0.67. DD-r²SCAN's missed by 0.13, HISS's by 0.18 and r²SCAN's by 0.28. Differences within a host missed by 0.14 eV, which is 90% of their mean size, though those over 0.2 eV had the right sign in 93% of pairs. The only three in oxides (Ga₂O₃ and ZnO) were all about 0.4 eV too shallow (34 to 71% of their depth). HSE06's gaps of GaN and AlN are 8% too narrow, and the other hybrids' 5 to 16% too wide. Oxides' gaps may be further off.", "relaxation_energies": "Missed. 20 were too large by 0.17 eV on average (53% of the measured mean), as an offset and not a factor, and the other hybrids' were larger still. In GaN about 0.07 eV of that comes from how the measured ones are defined. Changes within a host were good to 28%, and those over 0.1 eV had the right sign in 96% of pairs. Ten phonon energies were 37% too low, largely as they leave out the ions beyond the cell.", "light": "Missed. All 16 energies were too low, by 0.45 eV on average (17%; DD-r²SCAN's missed by 12% and HISS's by 11%) and by up to 1.3 in ZnO, though changes over 0.2 eV within a host all had the right sign. Ten widths in GaN were within 11% on average, but their order was unreliable.", "cross_sections": "Missed badly. 30 of 44 got a value. The 16 that release under three times their relaxation energy were off by a median factor of 10, and by up to 10⁵. The other 14 were off by a median factor of about 6,000, and by up to 10¹⁰ or more, nearly all too low, as were all 7 at attractive centres.", "barriers": "Missed. The cross-sections' own had a value for only 11, which missed by 0.02 eV on average, or as much as their size. Of the 16 classical barriers on the curves, 8 were under 0.1 eV, and the rest were 0.12 to 2.3 eV. So a high barrier or a small cross-section here doesn't show that the real capture is slow."}, "known_error": "A random sample, of 69 levels of 25 defects, was repeated in HSE06 in a cell about twice as large, at one k-point. In gaps over 2 eV the levels moved by 0.3% of the gap on average, the relaxation energies by 1.5% of their mean and the barriers by 5% of theirs. In narrower gaps those were 1.3%, 7% and 27%, the last mostly in a few cases. Cross-sections typically moved under twofold, but at worst by over 10⁵ (in Ge). By the later, fuller set of those repeats, about one in nine distances between the minima, and one in seven Huang–Rhys factors, moved by 10% or more. Searching 26 crossings in all coordinates changed their barriers by about 20% of their mean, and lowered 5 by over 0.1 eV. In a small cell, VASP's HSE06 repeated 172 sums of the two relaxation energies to 0.3% of their mean in the wider gaps, and to 0.5% in the narrower. In one more it ended in another electronic state, and was 55% higher. A barrier that rests on an extended curve is rough. Searching 61 defects again, with three times the random moves, found a lower state at 7 of their 183 stable charges (4%).", "definitions": "Q is the mass-weighted distance along the straight line from the higher charge's minimum (x = 0) to the lower's (x = 1). A charge's relaxation energy is its energy at the other's structure above its own minimum. Its phonon energy is from the cell's curvature along Q about that minimum, and its Huang–Rhys factor counts the phonons in its relaxation. A barrier on the curves is the least classical energy at which the two states meet, with the carrier at its band's edge. Tunnelling or a crossing off the line can make a real activation energy far lower, and a repulsive centre's field adds to it. Marcus's is (released − λ)²/4λ, for the mean relaxation energy λ, where the two are within twofold. A capture is inverted if it releases more than the final charge's relaxation energy. Light's energies are vertical ones, between the level and that band's edge. They're given where they lie in the gap and both charges keep the carrier on the defect, and don't show that it glows. A width is at half height, for a Gaussian. It takes one vibration along the line for all those in the cell, and so is narrower than they would give wherever soft and stiff ones both take part. A cross-section is for direct capture by many phonons alone, into one final structure, and is the coefficient over √(3kT/m), with the density-of-states mass. It leaves out capture through excited or hydrogen-like states, other vibrations, Auger capture and light, so a real one can be far larger. The carrier is taken to be in its band, though many oxides trap holes by themselves. A host's atom between the sites, with an empty site beside it, has sometimes just swung aside by about 1 Å, with its bonds whole. A small v is a vacancy.", "notes_with_values_in_HSE06_unless_they_name_another_method": ["Some of these results are doubtful; see the notes after them."], "band_gap_eV": {"HSE06": 2.23, "DD-r²SCAN": 2.6, "HISS": 2.75, "r²SCAN": 1.72}, "level_above_valence_band_eV": {"HSE06": 1.82, "DD-r²SCAN": 2.06, "HISS": 2.18, "r²SCAN": 1.53}, "distance_between_the_minima_u½Å": {"HSE06": 1.9, "DD-r²SCAN": 1.91, "HISS": 1.96, "r²SCAN": 1.87}, "longest_move_of_an_atom_Å": {"HSE06": 0.16, "DD-r²SCAN": 0.16, "HISS": 0.16, "r²SCAN": 0.15}, "part_of_each_relaxation_energy_from_ions_beyond_the_cell_eV": 0.08, "states": [{"charge": 1, "net_spin_μB": 1, "structure_in_HSE06": "A 4-fold site of C is empty.", "relaxation_energy_eV": {"HSE06": 0.71, "DD-r²SCAN": 0.75, "HISS": 0.81, "r²SCAN": 0.68}, "phonon_energy_meV": {"HSE06": 37, "DD-r²SCAN": 39, "HISS": 39, "r²SCAN": 37}, "Huang_Rhys_factor": {"HSE06": 17.0, "DD-r²SCAN": 18.0, "HISS": 19.0, "r²SCAN": 17.0}}, {"charge": 0, "net_spin_μB": 0, "structure_in_HSE06": "A 4-fold site of C is empty.", "relaxation_energy_eV": {"HSE06": 0.62, "DD-r²SCAN": 0.65, "HISS": 0.71, "r²SCAN": 0.53}, "phonon_energy_meV": {"HSE06": 40, "DD-r²SCAN": 40, "HISS": 41, "r²SCAN": 38}, "Huang_Rhys_factor": {"HSE06": 14.0, "DD-r²SCAN": 15.0, "HISS": 16.0, "r²SCAN": 12.0}}], "electron_capture": {"reaction": "v_C(+1) + e⁻ → v_C(0)", "centre": "attractive", "energy_released_eV": {"HSE06": 0.41, "DD-r²SCAN": 0.54, "HISS": 0.57, "r²SCAN": 0.2}, "barrier_on_the_curves_eV": {"HSE06": 0.02, "DD-r²SCAN": 0.01, "HISS": 0.01, "r²SCAN": 0.07}, "Marcus's_barrier_eV": {"HSE06": 0.03, "DD-r²SCAN": 0.01, "HISS": 0.01, "r²SCAN": 0.07}, "absorbed_light_that_frees_the_carrier_eV": {"HSE06": 1.12, "DD-r²SCAN": 1.29, "HISS": 1.38, "r²SCAN": 0.87}, "doubts_on_the_cross_section": "The coupling along the line is very weak, as it is where symmetry forbids it, so other vibrations, or a band just past the edge, may carry the capture. With the coupling at v_C(+1) instead, HSE06 gives 1.8e-20 cm². An attractive centre often captures much faster through its hydrogen-like states.", "direct_multiphonon_cross_section_at_300_K_cm²": {"HSE06": 2.8e-19, "DD-r²SCAN": 5.9e-19, "HISS": 5.2e-19, "r²SCAN": 3.9e-20}, "its_range_among_the_hybrids_in_decades": 0.3, "in_HSE06": {"coupling_eV_per_u½Å": 0.0001, "coupling_taken_at": "v_C(0)", "Sommerfeld_factor_at_300_K": 8.8, "coefficient_at_300_K_cm³_per_s": 5.8e-12, "cross_section_cm²": {"150 K": 5.4e-19, "450 K": 1.8e-19}, "its_activation_energy_near_300_K_eV": -0.03}}, "hole_capture": {"reaction": "v_C(0) + h⁺ → v_C(+1)", "centre": "neutral", "energy_released_eV": {"HSE06": 1.82, "DD-r²SCAN": 2.06, "HISS": 2.18, "r²SCAN": 1.53}, "barrier_rests_on_an_extended_curve_in": "r²SCAN", "Marcus's_barrier_eV": {"HSE06": 0.5, "DD-r²SCAN": 0.67, "HISS": 0.67, "r²SCAN": 0.35}, "emitted_light_eV": {"HSE06": 1.11, "DD-r²SCAN": 1.31, "HISS": 1.37, "r²SCAN": 0.85}, "its_width_at_0_K_eV": {"HSE06": 0.43, "DD-r²SCAN": 0.44, "HISS": 0.46, "r²SCAN": 0.42}, "direct_multiphonon_cross_section_at_300_K_cm²": {"HSE06": 3.9e-19, "DD-r²SCAN": 2.1e-20, "HISS": 1.8e-20, "r²SCAN": 1.2e-17}, "its_range_among_the_hybrids_in_decades": 1.3, "in_HSE06": {"coupling_eV_per_u½Å": 0.021, "coupling_taken_at": "v_C(+1)", "Sommerfeld_factor_at_300_K": 1.0, "coefficient_at_300_K_cm³_per_s": 3.5e-12, "cross_section_cm²": {"150 K": 1.6e-19, "450 K": 1.2e-18}, "its_activation_energy_near_300_K_eV": 0.06}}, "agreement_between_methods": {"the_level_lies": {"in the gap's upper half": "HSE06, DD-r²SCAN, HISS and r²SCAN"}, "the_lower_barrier_on_the_curves_is": {"the electron's": "HSE06, DD-r²SCAN, HISS and r²SCAN"}, "the_electron's_capture_is": {"not inverted": "HSE06, DD-r²SCAN, HISS and r²SCAN"}, "the_hole's_capture_is": {"inverted": "HSE06, DD-r²SCAN, HISS and r²SCAN"}, "range_of_λ_among_the_hybrids_as_percent_of_its_mean": 13}, "atoms_in_HSE06": {"orbital_that_takes_the_carrier": "By Löwdin's projections at x = 0.5 and one k-point, which can make like atoms differ, it has 16% on Si4 (mostly p), 15% on Si2 (mostly p), 15% on Si1 (mostly p) and 14% on Si3 (mostly p), and 3% on the half of the atoms that is furthest from the defect.", "bonds_and_near_distances_that_change_most_Å_from_+1_to_0": ["Si4–Si3 3.042 → 2.742", "Si2–Si1 3.041 → 2.743", "Si3–C4 1.902 → 1.985", "C3–Si4 1.903 → 1.985", "C1–Si1 1.903 → 1.985", "Si2–C2 1.903 → 1.985", "Si4–Si1 3.213 → 3.140", "C5–Si5 1.895 → 1.870", "C6–Si6 1.895 → 1.870"], "shortest_distances_between_a_vacancy's_neighbours_Å": ["Si–Si 3.04 → 2.74 (3.08 in the perfect crystal)", "Si–Si 3.04 → 2.74 (3.08 in the perfect crystal)", "Si–Si 3.21 → 3.14 (3.08 in the perfect crystal)", "Si–Si 3.21 → 3.14 (3.08 in the perfect crystal)", "Si–Si 3.21 → 3.14 (3.08 in the perfect crystal)", "Si–Si 3.21 → 3.14 (3.08 in the perfect crystal)"], "columns": "atom | place at x = 0, in Å from the defect's middle | move to x = 1, in Å | moments at x = 0 and 1, in μB | Bader charges likewise", "nearest_atoms": ["Si1 | 1.07 1.07 -1.19 | -0.11 -0.10 -0.04 | 0.14 0.00 | 2.23 2.07", "Si2 | -1.07 -1.07 -1.19 | 0.10 0.10 -0.04 | 0.14 0.00 | 2.23 2.07", "Si3 | 1.07 -1.07 1.19 | -0.11 0.11 0.04 | 0.14 0.00 | 2.23 2.07", "Si4 | -1.07 1.07 1.19 | 0.11 -0.11 0.04 | 0.14 0.00 | 2.23 2.07", "C1 | 2.13 2.13 -0.01 | -0.05 -0.05 -0.01 | 0.00 0.00 | -2.80 -2.76", "C2 | -2.13 -2.13 -0.01 | 0.05 0.05 -0.01 | 0.00 0.00 | -2.80 -2.76", "C3 | -2.13 2.13 0.01 | 0.05 -0.05 0.01 | 0.00 0.00 | -2.80 -2.76", "C4 | 2.13 -2.13 0.01 | -0.05 0.05 0.01 | 0.00 0.00 | -2.80 -2.76", "C5 | -0.02 2.19 -2.21 | 0.00 0.01 -0.04 | 0.03 0.00 | -2.85 -2.87", "C6 | -0.02 -2.19 2.21 | 0.00 -0.01 0.04 | 0.03 0.00 | -2.85 -2.87", "Si5 | 1.09 3.28 -3.28 | -0.01 0.00 -0.01 | 0.01 0.00 | 2.85 2.86", "Si6 | 1.09 -3.28 3.28 | -0.01 0.00 0.01 | 0.01 0.00 | 2.85 2.86"]}, "curves_in_HSE06": {"columns": "x | Q in u½Å | the cell's energy in eV above its own minimum, of v_C(+1) | of v_C(0). Brackets mark a point that the curve leaves out, as one charge's electrons are changing their state there or before it, and a dash one that wasn't obtained.", "points": ["-2.96 | -5.62 | 4.159 | –", "-1.03 | -1.95 | 0.424 | (1.113)", "-0.48 | -0.91 | 0.132 | (0.929)", "0.00 | 0.00 | 0.000 | 0.541", "0.25 | 0.47 | 0.038 | 0.327", "0.50 | 0.95 | 0.155 | 0.154", "0.75 | 1.42 | 0.352 | 0.040", "1.00 | 1.90 | 0.630 | 0.000", "1.47 | 2.79 | 1.376 | 0.163", "1.89 | 3.59 | 2.273 | 0.628", "2.29 | 4.36 | (3.319) | 1.433", "2.69 | 5.10 | – | 2.642"]}, "host_crystal": {"primitive_cell_Å": ["2.1783 -2.1783 0.0000", "-2.1783 0.0000 -2.1783", "2.1783 2.1783 0.0000"], "supercell_matrix": [[-3, 0, 3], [-3, 0, -3], [-3, -6, -3]], "nearest_image_Å": 13.1, "means_over_directions_in_r²SCAN": {"optical_permittivity": 6.55, "static_permittivity": 9.86, "mean_longitudinal_optical_phonon_meV": 121}, "masses_of_one_band_and_valley_in_HSE06": {"electron": {"density_of_states": 0.32, "harmonic_mean": 0.28}, "hole": {"density_of_states": 1.7, "harmonic_mean": 0.46}}}, "notes_on_the_results": {"notes_with_values_in_HSE06_unless_they_name_another_method": ["At the other charge's structure v_C(0) has a lower electronic state than the one whose values are given: by 0.07 eV in DD-r²SCAN (net spin 0 μB) and 0.05 eV in HISS (net spin 0 μB)."]}, "run_times": ["HSE06 relaxation and search for lower electronic states in our DFT code, 3 runs (215 atoms): 26 to 32 s each on one H100.", "HSE06 in our DFT code: both charges' relaxations, the points of both curves, and the searches for lower electronic states (215 atoms): 319 s on one H100.", "HSE06 relaxation of the perfect supercell, and band edges in the primitive cell, in our DFT code (216 atoms): 14 s on one H200.", "HSE06 electron–phonon couplings with the band edges in our DFT code (215 atoms): 131 s on one H100.", "DD-r²SCAN in our DFT code: both charges' relaxations, the points of both curves, and the searches for lower electronic states (215 atoms): 335 s on one H100.", "DD-r²SCAN relaxation of the perfect supercell, and band edges in the primitive cell, in our DFT code (216 atoms): 19 s on one H200.", "HISS in our DFT code: both charges' relaxations, the points of both curves, and the searches for lower electronic states (215 atoms): 319 s on one H100.", "HISS relaxation of the perfect supercell, and band edges in the primitive cell, in our DFT code (216 atoms): 27 s on one H200.", "r²SCAN in our DFT code: both charges' relaxations, the points of both curves, and the searches for lower electronic states (215 atoms): 1,536 s on 32 vCPUs (AMD EPYC 9755).", "r²SCAN relaxation of the perfect supercell, and band edges in the primitive cell, in our DFT code (216 atoms): 22 s on 32 vCPUs (AMD EPYC)."]}